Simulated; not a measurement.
{"formula": "In2Ti2O7", "space_group": "C2/m", "property": "refractive index and optical absorption", "method": {"name": "r²SCAN by independent particles, moved to HSE06's gap, without excitons, local fields, phonons or spin–orbit coupling", "program": "dft", "known_error": "In our tests on 54 crystals with direct gaps over 1.2 eV, it missed the refractive index measured below the gap by 3% on average, while Abbe numbers were about a quarter too high, and absorption near the edge was often only half the measured."}, "notes": ["The onsets share the error of HSE06's gap. In our tests on 35 oxides of early transition metals to which it gave over 4 eV, HSE06's gap was always wider than the measured one, mostly an edge of absorption, by 1.0 eV on average.", "The remaining notes are on the crystal's structure and ground state.", "In a wide-gap oxide of Ti, V, Nb, Ta, Mo or W, the gap in r²SCAN is typically 0 to 15% below the measured edge of absorption, by our tests."], "structure": {"cell": {"a": 6.493, "b": 9.065, "c": 5.208, "beta": 100.72}, "sites": [["In", "4g", 0, 0.3117, 0], ["Ti", "4i", 0.2501, 0, 0.3994], ["O", "2c", 0, 0, 0.5], ["O", "4i", 0.429, 0, 0.7272], ["O", "8j", 0.2322, 0.1699, 0.2062]], "relaxed_in": "r²SCAN", "starting_structure": "a calculated one, made by putting other elements into a structure from the Materials Project or the Crystallography Open Database and relaxing it with the learned potential PET-OMat"}, "values": {"refractive_index_at_long_wavelengths": 1.98, "electronic_permittivity": 3.91, "refractive_index_at_589_nm": 2.02, "refractive_index_at_589_nm_by_polarisation": {"at 32° from c": 2.0, "along b": 2.02, "at 21° from a": 2.06}, "birefringence_at_long_wavelengths": 0.058, "birefringence_at_589_nm": 0.066, "abbe_number": 29, "onset_of_direct_absorption_at_1_per_μm_eV": 4.96, "onset_above_band_gap_eV": 0.1, "onset_of_direct_absorption_at_10_per_μm_eV": 5.09, "direct_absorption_at_589_nm_per_μm": 0, "efficiency_of_an_ideal_solar_cell_0.5_μm_thick_by_direct_absorption_percent": 0.0}, "ground_state": {"method": "r²SCAN", "program": "dft", "energy_above_hull_meV_per_atom": 33, "magnetic_order": "none"}, "notes_on_the_results": {"notes": ["Every transition is moved up by 1.07 eV, which makes the least direct gap 4.87 eV, as in HSE06. That is also its band gap, to within 0.02 eV.", "The transition across r²SCAN's least direct gap, at Γ, is weak: its Kane energy 2|p|²/m is 0.51 eV, as a mean over polarisations. The first transition at that point whose mean Kane energy is 1 eV or more lies 0.71 eV higher.", "Some polarisation reaches 1 per μm at 4.89 eV, and at 5.04 eV all of them do, a spread of 0.15 eV.", "Up to 12 eV, the mean ε₂, smoothed, has a peak of 7.3 at 7.7 eV."]}, "run_times": {"this_property": ["HSE06 single point with band energies (11 atoms, 36 k-points, bands at 5 k-points): 32 s on 16 vCPUs (AMD EPYC).", "r²SCAN single point with independent-particle optics, 2 runs (11 atoms, 120 k-points): 15 s (1 k-point for the optics, 30 empty bands) and 2.5 min (44 empty bands) on 4 vCPUs.", "Together these used 19 vCPU-minutes."]}}